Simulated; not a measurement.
{"molecule": "IF5", "what": "The cross section and rate for the ionisation of iodine pentafluoride by electrons, with its polarisability, in the gas", "formula": "F5I", "about": "Each species is calculated as one molecule in vacuum, in its lowest form found. Molecules are chosen to fill series, and some have never been made.", "series": ["The ions of MF5, in the gas", "The ions of IFₙ, in the gas"], "method": {"structure": "The lowest form found of the neutral, a singlet, from starts that the learned potential OrbMol-v2 proposed. It was relaxed in ωB97X-D3(BJ), in PySCF.", "cross_section": "The binary-encounter-Bethe (BEB) model of Kim and Rudd (Phys. Rev. A 50, 3954), a formula with no fitted constant, on the binding and kinetic energies of Hartree–Fock orbitals from PySCF 2.15.1. Those are in def2-TZVP. The level with the largest share (93%) of the orbital that ωB97X-D3(BJ)'s ion lacks is moved to ωB97M-V's vertical ionisation energy, as is any that lies above that, and the others keep Hartree–Fock's energies, which are often too deep. The rates depend strongly on those levels, so they're rougher than the peak. It's the total over all the ions that a collision gives, but leaves out excitation followed by autoionisation. Orbitals of like energies are listed together. Atoms beyond Ne have that basis uncontracted, and SBKJC core potentials, after Huo and Kim (Chem. Phys. Lett. 319, 576). Ionisation from those cores is left out.", "on_G₀W₀'s_levels": "The same sum, on ωB97X-D3(BJ)'s orbitals in that basis, with their binding energies from PySCF's G₀W₀ (density-fitted, by analytic continuation), and with no level moved. Each estimates a band of the photoelectron spectrum, without spin–orbit coupling, though beyond about 20 eV a real band often breaks up into satellites. Levels that DFT puts deeper than 40 eV only keep DFT's energies, and are marked so. A level's make-up is Löwdin's, in the free atoms' orbitals.", "dipole_and_polarisability": "ωB97M-V without its VV10 term, in PySCF, with all electrons in x2c-TZVPPall and diffuse functions. The polarisability is the electronic part alone, from the dipole in small static fields."}, "checks_against_measurements": ["On 13 measured peak cross sections of main-group molecules (etchants, CO2 and halides of Si, Ga, Ge and Sn), BEB on Hartree–Fock's levels is off by a mean of 1.54 Å² (20.6%), and it misses the limits that were set beforehand (20% in values, 50% in their differences, and 85% of those with the right sign). Its mean signed error is -9.8%, and its largest is 3.71 Å². Its differences between related molecules are 38% off, and 10 of the 11 that are clearly not zero have the right sign. On those 13, BEB on G₀W₀'s levels is off by 22.7%, and misses the limits too. On 7 more (alcohols, oxides of nitrogen and C2H2), which are too few to judge, the two are off by 12.5% and 20.6%, or 16.1% and 19.5% with a rough value for SiMe4.", "The rates, and the cross sections away from the peak, aren't checked.", "On 240 measured photoelectron bands up to 20 eV, of 50 small closed-shell molecules with no metal (matched in order), G₀W₀ is off by a mean of 0.24 eV (1.6%) and at most 1.0 eV, which passes the limit of 3% that was set beforehand. On 58 measured first bands of closed shells, many with heavy atoms, G₀W₀ is off by a mean of 0.15 eV (1.3%) and at most 0.5 eV, which passes the limit of 3% that was set beforehand. Radicals' aren't checked.", "On 16 measured polarisabilities (of hydrides, halides, three metallocenes and OsO4), ωB97M-V is off by a mean of 0.31 Å³ (3.6%), which passes the limit of 6% that was set beforehand, as do its trends. It had no case like this one, so this counts as unchecked."], "vertical_ionisation_energy_eV": {"ωB97M-V": 13.08, "PBE0-D3(BJ)": 12.94, "r²SCAN-D4": 12.67, "B2GP-PLYP-D3(BJ)": 13.18, "CCSD(T)": 13.18}, "Hartree–Fock_orbitals_[binding_eV,kinetic_eV,electrons]": [[14.3, 63.6, 2, "moved to the ionisation energy"], [18.2, 90.3, 6], [18.7, 85.1, 10], [20.2, 78.3, 6], [21.8, 62.5, 2], [22.4, 67.0, 4], [28.7, 49.8, 2], [44.1, 103.9, 8], [46.3, 88.8, 2], [716.9, 1013.5, 10]], "BEB_cross_section_Å²": {"15 eV": 0.0877, "20 eV": 0.505, "30 eV": 2.78, "50 eV": 5.65, "70 eV": 7.0, "100 eV": 7.71, "200 eV": 7.27, "500 eV": 4.89, "1000 eV": 3.14}, "its_peak": {"eV": 121, "Å²": 7.8}, "BEB_rate_coefficient_for_Maxwellian_electrons_m³_per_s": {"kT = 2 eV": {"value": 1.4e-17, "with_the_methods'_highest_and_lowest_ionisation_energies": [1.3e-17, 1.7e-17]}, "kT = 3 eV": {"value": 2.2e-16, "with_the_methods'_highest_and_lowest_ionisation_energies": [2.2e-16, 2.5e-16]}, "kT = 5 eV": {"value": 2.9e-15, "with_the_methods'_highest_and_lowest_ionisation_energies": [2.8e-15, 3e-15]}, "kT = 10 eV": {"value": 2.7e-14, "with_the_methods'_highest_and_lowest_ionisation_energies": [2.7e-14, 2.7e-14]}}, "on_G₀W₀'s_levels": {"G₀W₀_levels_[binding_eV,kinetic_eV,electrons,make-up]": [[13.3, 73.6, 2, "66% F 2p"], [15.5, 92.5, 4, "100% F 2p"], [15.6, 92.4, 2, "99% F 2p"], [16.1, 86.3, 8, "98% F 2p"], [16.6, 86.6, 2, "98% F 2p"], [17.4, 77.6, 6, "98% F 2p"], [19.8, 64.6, 6, "69% F 2p, 21% I 5p"], [25.6, 54.1, 2, "46% I 5s, 28% F 2p"], [37.7, 104.3, 8, "91% F 2s"], [39.7, 81.9, 2, "72% F 2s"], [674.9, 1012.9, 10, "100% F 1s", "DFT's"]], "BEB_cross_section_Å²": {"15 eV": 0.0695, "20 eV": 1.19, "30 eV": 4.11, "50 eV": 7.4, "70 eV": 8.82, "100 eV": 9.49, "200 eV": 8.72, "500 eV": 5.77, "1000 eV": 3.67}, "its_peak": {"eV": 112, "Å²": 9.53}, "BEB_rate_coefficient_for_Maxwellian_electrons_m³_per_s": {"kT = 2 eV": 2.3e-17, "kT = 3 eV": 4e-16, "kT = 5 eV": 4.7e-15, "kT = 10 eV": 3.9e-14}, "agreement": "Its first level, at 13.25 eV, is 1% above ωB97M-V's vertical ionisation energy. Its peak is 22% above that on Hartree–Fock's levels, and its rate at kT = 3 eV is 78% above theirs."}, "in_ωB97M-V": {"dipole_moment_D": 2.4, "mean_polarisability_Å³": 6.29}, "atoms_in_ωB97X-D3(BJ)_Å": "I 0.000 0.000 0.000; F -1.195 -1.433 -0.242; F 1.327 -0.998 -0.885; F 1.338 1.164 0.627; F -1.185 0.732 1.264; F 0.535 -1.000 1.429", "run_times": ["ωB97X-D3(BJ) relaxations of a neutral species, with its vibrations, and its single points in four functionals and with spin–orbit coupling, and its ions at that structure, its Hartree–Fock orbitals and its dipole in small fields, in PySCF (6 atoms): 411 s on 4 vCPUs (AMD EPYC).", "ωB97X-D3(BJ) single points of a neutral and its cation, with the neutral's Hartree–Fock orbitals and G0W0 levels, in PySCF (6 atoms): 53 s on 4 vCPUs (AMD EPYC)."]}